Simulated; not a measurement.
{"formula": "Tl4GeS4", "space_group": "Cc", "property": "infrared spectrum", "method": {"name": "r²SCAN+rVV10, from the harmonic vibrations at Γ and the Born charges, with the response to a field in r²SCAN", "program": "dft", "known_error": "In our tests of r²SCAN on 200 measured infrared and Raman lines of 41 crystals, half of the frequencies were within 1.6% and nine in ten within 7%, soft ones worst, but no intensity was compared with a measurement."}, "notes": ["By symmetry, the optical modes are 25A′ + 26A″, seen in both Raman and infrared spectra.", "Only a few kinds of bond are examined in naming a mode's motion, so it may also stretch others.", "The lines are at their harmonic, transverse frequencies. Stability away from Γ wasn't calculated. Intensities are areas, averaged over directions and for a mole of the formula as it's written. A relative one has the largest as 100. Brackets give the direction of the field that is absorbed. Only the main shares of the kinetic energy are given.", "The values leave out spin–orbit coupling.", "The remaining notes are on the crystal's structure and ground state.", "The gap in r²SCAN+rVV10 is typically 20 to 30% too narrow, by our tests.", "With spin–orbit coupling a gap in r²SCAN+rVV10 is usually too narrow, so it needn't be nearer the real one than the gap without."], "caution": "Some of these results are doubtful; see the notes after them.", "structure": {"cell": {"a": 12.585, "b": 11.177, "c": 7.548, "beta": 112.21}, "sites": [["Tl", "4a", 0, 0.007, 0], ["Tl", "4a", 0.0919, 0.2939, 0.9849], ["Tl", "4a", 0.1627, 0.3714, 0.5048], ["Tl", "4a", 0.2978, 0.1136, 0.4102], ["Ge", "4a", 0.3719, 0.2121, 0.9559], ["S", "4a", 0.2009, 0.1444, 0.7662], ["S", "4a", 0.3459, 0.3602, 0.1311], ["S", "4a", 0.4582, 0.2812, 0.7704], ["S", "4a", 0.4701, 0.0606, 0.1367]], "relaxed_in": "r²SCAN+rVV10", "starting_structure": "a measured one from the Crystallography Open Database"}, "values": {"infrared_active_lines": 51, "strongest_line_cm-1": 199, "its_intensity_km_per_mol": 376, "total_intensity_km_per_mol": 3403, "highest_polar_longitudinal_frequency_cm-1": 391, "lines": [{"frequency_cm-1": 18, "symmetry": "A′ (⊥ b)", "relative_intensity": 5, "raman_active": true, "kinetic_energy": "Tl 86%"}, {"frequency_cm-1": 20, "symmetry": "A″ (∥ b)", "relative_intensity": 2, "raman_active": true, "kinetic_energy": "Tl 87%"}, {"frequency_cm-1": 26, "symmetry": "A′ (⊥ b)", "relative_intensity": 0, "raman_active": true, "kinetic_energy": "Tl 93%"}, {"frequency_cm-1": 27, "symmetry": "A′ (⊥ b)", "relative_intensity": 2, "raman_active": true, "kinetic_energy": "Tl 97%"}, {"frequency_cm-1": 28, "symmetry": "A″ (∥ b)", "relative_intensity": 0, "raman_active": true, "kinetic_energy": "Tl 96%"}, {"frequency_cm-1": 29, "symmetry": "A″ (∥ b)", "relative_intensity": 0, "raman_active": true, "kinetic_energy": "Tl 92%"}, {"frequency_cm-1": 31, "symmetry": "A″ (∥ b)", "relative_intensity": 0, "raman_active": true, "kinetic_energy": "Tl 98%"}, {"frequency_cm-1": 32, "symmetry": "A′ (⊥ b)", "relative_intensity": 2, "raman_active": true, "kinetic_energy": "Tl 91%"}, {"frequency_cm-1": 36, "symmetry": "A′ (⊥ b)", "relative_intensity": 0, "raman_active": true, "kinetic_energy": "Tl 96%"}, {"frequency_cm-1": 36, "symmetry": "A″ (∥ b)", "relative_intensity": 0, "raman_active": true, "kinetic_energy": "Tl 91%"}, {"frequency_cm-1": 39, "symmetry": "A′ (⊥ b)", "relative_intensity": 3, "raman_active": true, "kinetic_energy": "Tl 94%"}, {"frequency_cm-1": 39, "symmetry": "A″ (∥ b)", "relative_intensity": 0, "raman_active": true, "kinetic_energy": "Tl 94%"}, {"frequency_cm-1": 42, "symmetry": "A″ (∥ b)", "relative_intensity": 2, "raman_active": true, "kinetic_energy": "Tl 87%"}, {"frequency_cm-1": 45, "symmetry": "A′ (⊥ b)", "relative_intensity": 0, "raman_active": true, "kinetic_energy": "Tl 91%"}, {"frequency_cm-1": 48, "symmetry": "A″ (∥ b)", "relative_intensity": 2, "raman_active": true, "kinetic_energy": "Tl 90%"}, {"frequency_cm-1": 53, "symmetry": "A′ (⊥ b)", "relative_intensity": 1, "raman_active": true, "kinetic_energy": "Tl 84%"}, {"frequency_cm-1": 55, "symmetry": "A″ (∥ b)", "relative_intensity": 0, "raman_active": true, "kinetic_energy": "Tl 95%"}, {"frequency_cm-1": 56, "symmetry": "A′ (⊥ b)", "relative_intensity": 1, "raman_active": true, "kinetic_energy": "Tl 97%"}, {"frequency_cm-1": 59, "symmetry": "A″ (∥ b)", "relative_intensity": 15, "raman_active": true, "kinetic_energy": "Tl 71%, S 18%"}, {"frequency_cm-1": 67, "symmetry": "A″ (∥ b)", "relative_intensity": 0, "raman_active": true, "kinetic_energy": "Tl 97%"}, {"frequency_cm-1": 67, "symmetry": "A′ (⊥ b)", "relative_intensity": 4, "raman_active": true, "kinetic_energy": "Tl 91%"}, {"frequency_cm-1": 75, "symmetry": "A′ (⊥ b)", "relative_intensity": 43, "raman_active": true, "kinetic_energy": "Tl 43%, S 42%, Ge 15%"}, {"frequency_cm-1": 82, "symmetry": "A″ (∥ b)", "relative_intensity": 19, "raman_active": true, "kinetic_energy": "Tl 58%, S 32%"}, {"frequency_cm-1": 85, "symmetry": "A′ (⊥ b)", "relative_intensity": 73, "raman_active": true, "kinetic_energy": "S 39%, Tl 33%, Ge 28%", "motion": "shifts GeS₄ groups"}, {"frequency_cm-1": 93, "symmetry": "A″ (∥ b)", "relative_intensity": 19, "raman_active": true, "kinetic_energy": "S 45%, Ge 36%, Tl 19%", "motion": "shifts GeS₄ groups"}, {"frequency_cm-1": 100, "symmetry": "A″ (∥ b)", "relative_intensity": 35, "raman_active": true, "kinetic_energy": "S 61%, Ge 21%, Tl 17%"}, {"frequency_cm-1": 102, "symmetry": "A′ (⊥ b)", "relative_intensity": 33, "raman_active": true, "kinetic_energy": "S 72%, Tl 15%"}, {"frequency_cm-1": 109, "symmetry": "A′ (⊥ b)", "relative_intensity": 5, "raman_active": true, "kinetic_energy": "S 57%, Ge 32%", "motion": "shifts GeS₄ groups"}, {"frequency_cm-1": 114, "symmetry": "A″ (∥ b)", "relative_intensity": 0, "raman_active": true, "kinetic_energy": "S 84%", "motion": "turns GeS₄ groups"}, {"frequency_cm-1": 114, "symmetry": "A′ (⊥ b)", "relative_intensity": 0, "raman_active": true, "kinetic_energy": "S 93%", "motion": "turns GeS₄ groups"}, {"frequency_cm-1": 119, "symmetry": "A″ (∥ b)", "relative_intensity": 5, "raman_active": true, "kinetic_energy": "S 75%, Ge 18%", "motion": "turns GeS₄ groups"}, {"frequency_cm-1": 136, "symmetry": "A′ (⊥ b)", "relative_intensity": 5, "raman_active": true, "kinetic_energy": "S 88%", "motion": "turns GeS₄ groups"}, {"frequency_cm-1": 139, "symmetry": "A″ (∥ b)", "relative_intensity": 5, "raman_active": true, "kinetic_energy": "S 92%", "motion": "turns GeS₄ groups"}, {"frequency_cm-1": 167, "symmetry": "A′ (⊥ b)", "relative_intensity": 2, "raman_active": true, "kinetic_energy": "S 96%", "motion": "bends GeS₄ groups"}, {"frequency_cm-1": 169, "symmetry": "A″ (∥ b)", "relative_intensity": 4, "raman_active": true, "kinetic_energy": "S 84%", "motion": "bends GeS₄ groups"}, {"frequency_cm-1": 177, "symmetry": "A′ (⊥ b)", "relative_intensity": 9, "raman_active": true, "kinetic_energy": "S 94%", "motion": "bends GeS₄ groups"}, {"frequency_cm-1": 181, "symmetry": "A′ (⊥ b)", "relative_intensity": 47, "raman_active": true, "kinetic_energy": "S 74%, Ge 26%", "motion": "bends GeS₄ groups"}, {"frequency_cm-1": 188, "symmetry": "A″ (∥ b)", "relative_intensity": 10, "raman_active": true, "kinetic_energy": "S 88%", "motion": "bends GeS₄ groups"}, {"frequency_cm-1": 189, "symmetry": "A″ (∥ b)", "relative_intensity": 7, "raman_active": true, "kinetic_energy": "S 93%", "motion": "bends GeS₄ groups"}, {"frequency_cm-1": 199, "symmetry": "A′ (⊥ b)", "relative_intensity": 100, "raman_active": true, "kinetic_energy": "S 77%, Ge 23%", "motion": "bends GeS₄ groups"}, {"frequency_cm-1": 202, "symmetry": "A″ (∥ b)", "relative_intensity": 33, "raman_active": true, "kinetic_energy": "S 81%, Ge 18%", "motion": "bends GeS₄ groups"}, {"frequency_cm-1": 212, "symmetry": "A″ (∥ b)", "relative_intensity": 53, "raman_active": true, "kinetic_energy": "S 86%", "motion": "bends GeS₄ groups"}, {"frequency_cm-1": 216, "symmetry": "A′ (⊥ b)", "relative_intensity": 40, "raman_active": true, "kinetic_energy": "S 88%", "motion": "bends GeS₄ groups"}, {"frequency_cm-1": 346, "symmetry": "A′ (⊥ b)", "relative_intensity": 29, "raman_active": true, "kinetic_energy": "S 90%", "motion": "stretches Ge–S"}, {"frequency_cm-1": 349, "symmetry": "A″ (∥ b)", "relative_intensity": 0, "raman_active": true, "kinetic_energy": "S 89%", "motion": "stretches Ge–S"}, {"frequency_cm-1": 363, "symmetry": "A″ (∥ b)", "relative_intensity": 91, "raman_active": true, "kinetic_energy": "S 65%, Ge 35%", "motion": "stretches Ge–S antisymmetrically"}, {"frequency_cm-1": 365, "symmetry": "A′ (⊥ b)", "relative_intensity": 39, "raman_active": true, "kinetic_energy": "S 65%, Ge 35%", "motion": "stretches Ge–S antisymmetrically"}, {"frequency_cm-1": 370, "symmetry": "A″ (∥ b)", "relative_intensity": 4, "raman_active": true, "kinetic_energy": "S 76%, Ge 24%", "motion": "stretches Ge–S"}, {"frequency_cm-1": 372, "symmetry": "A′ (⊥ b)", "relative_intensity": 50, "raman_active": true, "kinetic_energy": "S 74%, Ge 26%", "motion": "stretches Ge–S antisymmetrically"}, {"frequency_cm-1": 375, "symmetry": "A′ (⊥ b)", "relative_intensity": 88, "raman_active": true, "kinetic_energy": "S 67%, Ge 33%", "motion": "stretches Ge–S antisymmetrically"}, {"frequency_cm-1": 377, "symmetry": "A″ (∥ b)", "relative_intensity": 8, "raman_active": true, "kinetic_energy": "S 66%, Ge 34%", "motion": "stretches Ge–S antisymmetrically"}]}, "ground_state": {"method": "r²SCAN+rVV10", "program": "dft", "energy_above_hull_meV_per_atom": 0, "magnetic_order": "none"}, "notes_on_the_results": {"notes": ["The second strongest line, at 363 cm⁻¹, is 91% as strong as the strongest, so a small error could make them change places.", "The Born charges, as means over directions and each element's atoms, are 2.04 for Tl, 2.82 for Ge and −2.74 for S. A line's dipole needn't follow from the mean Born charges, since their principal values run from 1.38 to 2.68 for Tl and from −3.56 to −1.70 for S.", "The lowest vibration at Γ, at 18 cm⁻¹, is too near zero to tell whether the crystal would distort."]}, "run_times": {"this_property": ["r²SCAN+rVV10 finite-difference Γ-point phonons with their ground state (18 atoms, 36 k-points): 7.0 min on 16 vCPUs (Intel Xeon).", "r²SCAN DFPT permittivity and Born charges with their ground state (18 atoms, 36 k-points, further k-points of its own for the field's response): 29 s on 16 vCPUs (AMD EPYC).", "Together these used 2.0 vCPU-hours."]}}